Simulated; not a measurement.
{"material": "amorphous SiO₂/largely crystalline HfO₂ with an oxide layer of 75% Lu and 25% Ba", "family": "dipole layers between amorphous silica and largely crystalline hafnia", "design": {"dopant": "Lu", "codopant": "Ba", "share": 25}, "added_cations_1e14_per_cm2": {"Ba": 1.81, "Lu": 5.44}, "method": "Learned potentials made this structure. NEP89 quenched the two films, and PET-MAD relaxed them, and then, with every mass set to 25 u, melted the middle of the stack at 5000 K, held it at 3200 K for 4.5 ps, cooled it to 1400 K in 9 ps and then to 100 K, and relaxed it. r²SCAN at 500 eV (PAW, Γ point, dipole correction) then relaxed it for up to 12 steps, towards 0.12 eV/Å. Atoms tagged 0 stayed where the potentials put them, and those tagged 2 moved as one body. The undoped stacks' and crystalline oxides' values were calculated beforehand in the DFT code, with the same PAW files. A threshold shift is the vacuum step of a blank, which is the same stack with a layer of HfO₂, less this stack's.", "check_against_measurements": "This method missed its check: for six elements, differences between mean shifts were 0.32 V off, where 0.25 was allowed and predicting no change gives 0.44. That supports a large change's direction, and not its size. The other quantities are unchecked. No measured shift was compared for Ba. No measured shift was compared for Lu.", "limits": "There is no silicon channel, gate metal or fixed charge, and the layer was put at the interface by hand. The potentials have no explicit long-range electrostatics. PET-MAD's energies favour large dipoles more than r²SCAN's do, so it probably exaggerates differences between layers. The slab's free faces can set its gap. The melt's height is fixed by an assumed volume for each oxide, which the added thickness mostly repeats.", "note": "This is one small glass. Its step scatters from glass to glass by 0.6 to 1.2 V, depending on the layer, so only the mean of many is a prediction. A state's shares are as the DFT code divides it among the atoms, and another division would give other shares.", "zero_of_the_shifts": "The blank only adds HfO₂ to HfO₂, which should shift nothing, yet its vacuum step lies 0.26 ± 0.05 V from that of the stack with no layer, for an unknown cause. So the zero of these shifts is unsure by about that much, and those from the blank were mostly more negative than the measured ones.", "threshold_shift_of_all_cells_V": {"mean": -0.548, "standard_error": 0.073, "cells": 128, "mean_from_the_stack_with_no_layer": -0.284}, "r2SCAN": {"vacuum_step_hafnia_less_silica_eV": -0.526, "slab_gap_eV": 4.307, "highest_filled_state_shares": {"O": 0.96, "Si": 0.0, "Hf": 0.04, "Lu": 0.0, "Ba": 0.0}, "lowest_empty_state_shares": {"O": 0.52, "Si": 0.03, "Hf": 0.38, "Lu": 0.06, "Ba": 0.01}, "threshold_shift_V": -1.265, "largest_force_left_eV_per_angstrom": 0.087, "dopants": {"Ba": {"effective_coordination_number": 7.0, "oxygen_bond_angstrom": 2.739, "share_of_its_oxygens_on_Si": 0.47, "share_of_its_oxygens_on_Hf": 0.59}, "Lu": {"effective_coordination_number": 5.05, "oxygen_bond_angstrom": 2.189, "share_of_its_oxygens_on_Si": 0.52, "share_of_its_oxygens_on_Hf": 0.56}}, "Si_O_Si_bridges": 41, "oxygens_on_one_Si": 14, "O_O_bonds": 0}, "structure_from_the_learned_potentials": {"cell_angstrom": [10.5, 10.5, 29.0], "elements": "O O Si O Si O Si O O O O Si O Si O O Si O O O O O O Si O O O O Si O O O Si Si Si O O Si O O Si O Si O O Si Si O O Si O Si Si O Si Si O O O O O O O O O O O Si O O Si Si Hf O O Hf O Hf Hf O O O O O O Hf O Hf O O O O O Hf Hf O Hf Hf O O Hf Hf O O Hf Hf Hf O O Hf O Hf O O O O O O Hf Hf O O O Hf O Hf O O O O O O O O O O O O Hf O O O Hf Hf Lu O Ba Lu O O Lu Lu O Lu Lu O O O O O Ba O O", "tags": "1110001100010010101011111100111101111010010011000101000010111001101101012222221122122222112122221221112112112121112222121212112111211111211211211111111111111111111", "positions_angstrom": [[7.388, 3.144, 10.432], [3.364, 5.555, 9.993], [1.538, 7.486, 13.11], [10.055, 2.446, 8.912], [4.059, 4.326, 5.962], [10.076, 6.903, 7.754], [3.207, 5.537, 11.6], [8.592, 1.429, 12.84], [9.13, 8.247, 5.875], [6.52, 6.773, 7.717], [8.006, 0.011, 5.807], [4.754, 0.982, 12.104], [5.602, 4.932, 5.896], [1.937, 6.441, 5.654], [1.427, 7.425, 9.674], [5.473, 0.71, 6.545], [10.011, 4.489, 15.078], [7.048, 4.171, 7.949], [6.887, 6.99, 12.451], [9.766, 10.467, 7.66], [8.734, 0.378, 10.057], [6.198, 0.242, 12.217], [4.269, 1.062, 10.516], [3.048, 0.744, 9.461], [4.859, 3.524, 9.38], [2.032, 8.677, 12.054], [3.003, 5.303, 5.116], [2.064, 6.485, 7.279], [8.983, 9.335, 10.467], [0.177, 3.163, 11.287], [1.675, 1.34, 10.142], [2.851, 2.747, 14.51], [3.913, 1.186, 6.389], [7.691, 0.097, 12.843], [6.439, 4.005, 9.498], [4.386, 0.22, 16.018], [4.512, 6.463, 12.029], [9.46, 9.825, 6.17], [6.378, 5.451, 10.296], [7.665, 1.368, 8.002], [1.809, 9.397, 5.912], [8.266, 8.165, 9.59], [6.841, 5.403, 6.894], [6.835, 9.361, 7.921], [8.422, 9.335, 11.996], [0.828, 2.719, 9.896], [6.793, 7.977, 8.776], [0.389, 10.054, 5.386], [3.007, 0.001, 5.679], [3.969, 3.47, 13.561], [3.948, 2.685, 5.67], [3.45, 4.27, 9.01], [1.074, 7.456, 8.115], [0.328, 6.162, 5.349], [9.141, 1.09, 8.676], [9.542, 6.713, 6.227], [2.563, 7.632, 14.399], [3.537, 4.511, 7.443], [1.881, 6.152, 12.255], [4.994, 2.402, 12.854], [1.976, 3.625, 9.23], [3.166, 1.264, 7.834], [1.465, 8.93, 7.474], [2.739, 9.66, 9.688], [3.242, 4.038, 12.184], [2.218, 7.992, 5.15], [0.093, 9.339, 10.534], [5.938, 6.72, 11.188], [8.254, 5.712, 6.114], [5.762, 7.89, 10.038], [6.946, 0.243, 7.051], [1.618, 8.811, 10.494], [9.825, 8.762, 23.446], [2.821, 2.264, 21.878], [8.07, 4.668, 23.873], [8.074, 0.854, 22.358], [9.82, 2.266, 21.875], [4.572, 0.854, 22.361], [5.215, 1.822, 17.156], [8.023, 0.476, 20.177], [2.822, 7.512, 21.861], [1.073, 9.906, 23.878], [10.366, 9.597, 18.611], [8.076, 9.91, 23.879], [9.824, 4.985, 22.059], [6.324, 8.763, 23.45], [6.322, 10.239, 22.069], [1.075, 6.1, 22.341], [6.145, 0.297, 17.953], [1.103, 5.988, 20.238], [4.57, 9.91, 23.884], [4.372, 6.944, 16.316], [9.828, 7.512, 21.859], [2.824, 3.518, 23.459], [6.323, 3.521, 23.454], [8.071, 2.224, 23.83], [2.803, 2.109, 19.708], [9.822, 3.519, 23.457], [9.825, 10.239, 22.063], [9.204, 8.174, 16.042], [3.362, 9.719, 14.68], [9.953, 4.72, 19.659], [4.574, 2.222, 23.835], [9.439, 2.931, 18.761], [6.222, 4.414, 19.704], [1.073, 0.853, 22.357], [9.74, 0.898, 19.224], [1.379, 10.306, 15.206], [1.073, 7.464, 23.817], [8.135, 6.644, 16.987], [1.074, 4.662, 23.875], [2.831, 5.171, 19.453], [3.137, 1.96, 17.702], [6.555, 5.702, 18.152], [6.323, 4.986, 22.053], [8.076, 7.47, 23.812], [6.318, 2.265, 21.874], [2.825, 4.983, 22.061], [2.384, 6.586, 16.428], [8.074, 6.103, 22.339], [2.692, 4.77, 17.419], [4.575, 4.667, 23.875], [8.052, 5.003, 20.329], [2.823, 8.761, 23.449], [1.131, 0.919, 20.153], [5.142, 7.172, 18.246], [1.069, 2.219, 23.832], [6.655, 1.752, 15.826], [9.581, 6.026, 18.29], [8.774, 4.767, 16.132], [6.325, 7.516, 21.86], [3.567, 0.265, 12.984], [4.785, 5.943, 20.075], [5.126, 8.792, 14.467], [6.744, 8.186, 17.414], [4.193, 3.588, 19.766], [4.577, 7.469, 23.812], [7.786, 9.838, 14.276], [6.083, 10.222, 19.806], [2.823, 10.237, 22.065], [10.372, 2.91, 15.492], [4.502, 0.84, 20.224], [4.574, 6.102, 22.34], [0.017, 9.535, 16.601], [8.713, 3.338, 12.014], [4.667, 4.641, 14.372], [0.912, 1.351, 13.169], [5.329, 6.654, 14.316], [9.428, 4.59, 13.581], [1.484, 8.227, 16.953], [8.364, 2.685, 16.816], [1.887, 3.165, 16.329], [7.24, 6.693, 15.141], [6.406, 9.774, 15.921], [8.476, 7.766, 13.785], [4.978, 8.681, 19.518], [0.01, 7.619, 13.442], [3.078, 6.93, 18.449], [6.468, 3.028, 18.241], [9.395, 0.812, 17.163], [1.94, 8.749, 19.72], [1.46, 3.595, 19.499], [0.933, 5.248, 15.491]]}, "structure_after_r2SCAN": {"cell_angstrom": [10.5, 10.5, 29.0], "elements": "O O Si O Si O Si O O O O Si O Si O O Si O O O O O O Si O O O O Si O O O Si Si Si O O Si O O Si O Si O O Si Si O O Si O Si Si O Si Si O O O O O O O O O O O Si O O Si Si Hf O O Hf O Hf Hf O O O O O O Hf O Hf O O O O O Hf Hf O Hf Hf O O Hf Hf O O Hf Hf Hf O O Hf O Hf O O O O O O Hf Hf O O O Hf O Hf O O O O O O O O O O O O Hf O O O Hf Hf Lu O Ba Lu O O Lu Lu O Lu Lu O O O O O Ba O O", "tags": "1110001100010010101011111100111101111010010011000101000010111001101101012222221122122222112122221221112112112121112222121212112111211111211211211111111111111111111", "positions_angstrom": [[7.381, 3.115, 10.403], [3.37, 5.555, 9.904], [1.547, 7.362, 13.011], [10.055, 2.446, 8.912], [4.059, 4.326, 5.962], [10.076, 6.903, 7.754], [3.186, 5.474, 11.504], [8.556, 1.327, 12.8], [9.13, 8.247, 5.875], [6.52, 6.773, 7.717], [8.006, 0.011, 5.807], [4.798, 0.857, 12.004], [5.602, 4.932, 5.896], [1.937, 6.441, 5.654], [1.419, 7.386, 9.666], [5.473, 0.71, 6.545], [9.938, 4.414, 14.864], [7.048, 4.171, 7.949], [6.87, 6.861, 12.368], [9.766, 10.467, 7.66], [8.755, 0.348, 10.046], [6.228, 0.1, 12.134], [4.339, 0.982, 10.416], [3.068, 0.706, 9.432], [4.846, 3.454, 9.348], [2.092, 8.58, 12.006], [3.003, 5.303, 5.116], [2.064, 6.485, 7.279], [9.018, 9.297, 10.423], [0.173, 3.072, 11.308], [1.703, 1.311, 10.124], [2.765, 2.572, 14.26], [3.913, 1.186, 6.389], [7.701, -0.04, 12.806], [6.415, 3.963, 9.472], [4.369, -0.014, 15.835], [4.465, 6.416, 11.962], [9.46, 9.825, 6.17], [6.304, 5.419, 10.212], [7.665, 1.368, 8.002], [1.809, 9.397, 5.912], [8.291, 8.14, 9.538], [6.841, 5.403, 6.894], [6.835, 9.361, 7.921], [8.464, 9.235, 11.94], [0.835, 2.686, 9.904], [6.793, 7.977, 8.776], [0.389, 10.054, 5.386], [3.007, 0.001, 5.679], [3.921, 3.323, 13.393], [3.948, 2.685, 5.67], [3.447, 4.226, 8.994], [1.074, 7.456, 8.115], [0.328, 6.162, 5.349], [9.141, 1.09, 8.676], [9.542, 6.713, 6.227], [2.594, 7.418, 14.273], [3.537, 4.511, 7.443], [1.822, 6.03, 12.131], [5.005, 2.29, 12.729], [1.961, 3.61, 9.226], [3.166, 1.264, 7.834], [1.465, 8.93, 7.474], [2.753, 9.623, 9.653], [3.272, 3.952, 12.005], [2.218, 7.992, 5.15], [0.135, 9.337, 10.5], [5.894, 6.671, 11.126], [8.254, 5.712, 6.114], [5.757, 7.888, 10.027], [6.946, 0.243, 7.051], [1.65, 8.77, 10.466], [9.827, 8.404, 23.146], [2.824, 1.907, 21.578], [8.072, 4.311, 23.573], [8.076, 0.496, 22.058], [9.822, 1.909, 21.575], [4.574, 0.496, 22.061], [5.195, 1.622, 16.9], [8.019, 0.177, 19.884], [2.824, 7.154, 21.561], [1.075, 9.548, 23.578], [10.228, 9.303, 18.343], [8.078, 9.553, 23.579], [9.826, 4.627, 21.759], [6.326, 8.405, 23.15], [6.324, 9.881, 21.769], [1.077, 5.742, 22.041], [6.123, 0.11, 17.721], [1.1, 5.637, 19.962], [4.572, 9.552, 23.584], [4.378, 6.774, 16.166], [9.83, 7.155, 21.559], [2.826, 3.16, 23.159], [6.325, 3.163, 23.154], [8.073, 1.867, 23.53], [2.813, 1.749, 19.406], [9.824, 3.161, 23.157], [9.827, 9.881, 21.763], [9.193, 7.895, 15.854], [3.378, 9.527, 14.482], [9.958, 4.397, 19.398], [4.577, 1.865, 23.535], [9.46, 2.657, 18.438], [6.218, 4.105, 19.425], [1.075, 0.496, 22.057], [9.73, 0.629, 18.948], [1.405, 10.101, 15.016], [1.075, 7.106, 23.517], [8.112, 6.426, 16.878], [1.076, 4.305, 23.575], [2.822, 4.822, 19.185], [3.089, 1.699, 17.394], [6.541, 5.463, 17.95], [6.325, 4.628, 21.753], [8.078, 7.112, 23.512], [6.32, 1.907, 21.574], [2.827, 4.625, 21.761], [2.381, 6.357, 16.243], [8.076, 5.745, 22.039], [2.658, 4.482, 17.133], [4.577, 4.309, 23.575], [8.054, 4.65, 20.048], [2.825, 8.403, 23.149], [1.127, 0.576, 19.842], [5.101, 6.911, 18.094], [1.071, 1.862, 23.532], [6.609, 1.498, 15.553], [9.594, 5.779, 18.106], [8.729, 4.555, 15.975], [6.327, 7.158, 21.56], [3.596, 0.131, 12.827], [4.757, 5.61, 19.824], [5.131, 8.602, 14.272], [6.77, 8.006, 17.42], [4.208, 3.243, 19.42], [4.579, 7.112, 23.512], [7.815, 9.647, 14.204], [6.08, 9.867, 19.504], [2.825, 9.88, 21.765], [10.273, 2.789, 15.044], [4.524, 0.532, 19.931], [4.576, 5.744, 22.04], [0.004, 9.275, 16.356], [8.685, 3.282, 12.007], [4.601, 4.468, 14.251], [0.838, 1.01, 12.963], [5.303, 6.476, 14.197], [9.276, 4.799, 13.431], [1.465, 7.99, 16.771], [8.359, 2.424, 16.504], [1.774, 2.898, 16.085], [7.175, 6.531, 15.065], [6.383, 9.506, 15.788], [8.495, 7.508, 13.68], [4.817, 8.42, 19.317], [0.04, 7.63, 13.332], [3.033, 6.608, 18.243], [6.524, 2.798, 17.924], [9.484, 0.602, 16.843], [1.745, 8.353, 19.491], [1.467, 3.243, 19.218], [0.863, 5.109, 15.296]]}, "run_times": ["melt and quench of 2 cells with the learned potential PET-MAD, 64 runs (163 atoms): 1,997 to 6,034 s each on 4 vCPUs (AMD EPYC, Intel Xeon).", "r²SCAN relaxation, 128 runs (163 atoms): 150 to 2,032 s each on 16 vCPUs (AMD EPYC, Intel Xeon).", "HSE06 single point, 4 runs (163 atoms): 460 to 1,134 s each on 16 vCPUs (AMD EPYC, Intel Xeon)."]}